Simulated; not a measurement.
{"series": "Core levels of the products of the adsorption of the compounds MMe3 on dried amorphous SiO₂, with strained, exposed Si and 1.4 free OH per nm²", "what_changes": "the central atom M", "about": "These values are gathered from the members' own records, and the series may have further members that aren't given here. A pair of members is compared in the methods that have both. The methods disagree on it if two put it in opposite orders, each by more than any stated margin, and it's otherwise too close to tell if one is within that margin. Signs are counted likewise. A percentage is null where the mean size is within the margin. Agreement between methods doesn't show that they're right.", "quantities": [{"quantity": "shift of the named atom's line from the free molecule's, in eV", "methods_and_checks": ["Plane-wave PAW DFT in VASP 6.6.1, as the difference of total energies with and without a core hole, corrected on a surface for the hole's periodic images. Each functional takes the same structure, which r²SCAN+rVV10 in our DFT code relaxed, mostly from a learned potential's proposal. Each element's binding energies are tied to one measured line, so the functionals' agreement on their size shows little, and it's their changes between members that test them. The runs have a frozen core, and on our test molecules r²SCAN's 2p shifts of Al, Si, P and S were on average 6 to 7% larger than all-electron PySCF's, by up to 0.6 eV, and some metals' were off by as large a share or more. A small shift whose initial- and final-state parts nearly cancel can be off by a larger one. A member with unlike atoms of an element gives the sort that its note names. Unless the quantity names an element, that atom can be of another element from one member to the next, as the one that binds comes first. Outside metals each face has its own zero, its vacuum level, so a change of binding energy between faces includes that of their potentials, and spectra wouldn't show it as it stands. Members can differ in their site and coverage, and their own records have the known errors."], "members": [{"member": "AlMe3", "note": "2p3/2 of Al in C2H6Al, bonded to 2 C, and to 2 O of the surface; counted from free AlMe3's Al bonded to 3 C; its sort is unchecked against measurements", "r²SCAN": -0.29, "HSE06": -0.28, "PBEsol": -0.39}, {"member": "GaMe3", "note": "2p3/2 of Ga in C2H6Ga, bonded to 2 C, and to O of the surface; counted from free GaMe3's Ga bonded to 3 C; its sort is unchecked against measurements", "r²SCAN": 0.51, "HSE06": 0.55, "PBEsol": 0.43}, {"member": "InMe3", "note": "3d5/2 of In in C2H6In, bonded to 2 C, and to O of the surface; counted from free InMe3's In bonded to 3 C; its sort is unchecked against measurements", "r²SCAN": 0.57, "HSE06": 0.61, "PBEsol": 0.5}], "agreement": {"margin": 0.1, "all methods": {"on_each_member's_sign": {"agree": 3, "disagree": 0}, "on_each_pair's_order": {"agree": 2, "disagree": 0, "too_close_to_tell": 1}}, "HSE06 against r²SCAN": {"on_each_member's_sign": {"agree": 3, "disagree": 0}, "on_each_pair's_order": {"agree": 2, "disagree": 0, "too_close_to_tell": 1}, "mean_difference": 0.03, "mean_absolute_difference_as_percent_of_the_mean_size": 6.6, "mean_absolute_difference_in_changes_between_members_as_percent_of_their_mean_size": 3.5}, "PBEsol against r²SCAN": {"on_each_member's_sign": {"agree": 3, "disagree": 0}, "on_each_pair's_order": {"agree": 2, "disagree": 0, "too_close_to_tell": 1}, "mean_difference": -0.0833, "mean_absolute_difference_as_percent_of_the_mean_size": 18.2, "mean_absolute_difference_in_changes_between_members_as_percent_of_their_mean_size": 3.5}}}, {"quantity": "C 1s binding energy from the clean face's vacuum level, in eV", "methods_and_checks": ["Plane-wave PAW DFT in VASP 6.6.1, as the difference of total energies with and without a core hole, corrected on a surface for the hole's periodic images. Each functional takes the same structure, which r²SCAN+rVV10 in our DFT code relaxed, mostly from a learned potential's proposal. Each element's binding energies are tied to one measured line, so the functionals' agreement on their size shows little, and it's their changes between members that test them. The runs have a frozen core, and on our test molecules r²SCAN's 2p shifts of Al, Si, P and S were on average 6 to 7% larger than all-electron PySCF's, by up to 0.6 eV, and some metals' were off by as large a share or more. A small shift whose initial- and final-state parts nearly cancel can be off by a larger one. A member with unlike atoms of an element gives the sort that its note names. Unless the quantity names an element, that atom can be of another element from one member to the next, as the one that binds comes first. Outside metals each face has its own zero, its vacuum level, so a change of binding energy between faces includes that of their potentials, and spectra wouldn't show it as it stands. Members can differ in their site and coverage, and their own records have the known errors."], "members": [{"member": "AlMe3", "note": "1s of C in CH3, bonded to 3 H, and to Si of the surface; its sort is unchecked against measurements", "r²SCAN": 290.44, "HSE06": 290.49, "PBEsol": 290.46}, {"member": "GaMe3", "note": "1s of C in CH3, bonded to 3 H, and to Si of the surface; its sort is unchecked against measurements", "r²SCAN": 290.27, "HSE06": 290.33, "PBEsol": 290.29}, {"member": "InMe3", "note": "1s of C in CH3, bonded to 3 H, and to Si of the surface; its sort is unchecked against measurements", "r²SCAN": 290.61, "HSE06": 290.67, "PBEsol": 290.61}], "agreement": {"margin": 0.1, "all methods": {"on_each_member's_sign": {"agree": 3, "disagree": 0}, "on_each_pair's_order": {"agree": 3, "disagree": 0}}, "HSE06 against r²SCAN": {"on_each_member's_sign": {"agree": 3, "disagree": 0}, "on_each_pair's_order": {"agree": 3, "disagree": 0}, "mean_difference": 0.0567, "mean_absolute_difference_as_percent_of_the_mean_size": 0.0, "mean_absolute_difference_in_changes_between_members_as_percent_of_their_mean_size": 2.9}, "PBEsol against r²SCAN": {"on_each_member's_sign": {"agree": 3, "disagree": 0}, "on_each_pair's_order": {"agree": 3, "disagree": 0}, "mean_difference": 0.0133, "mean_absolute_difference_as_percent_of_the_mean_size": 0.0, "mean_absolute_difference_in_changes_between_members_as_percent_of_their_mean_size": 5.9}}}, {"quantity": "shift from the substrate's own line, of a surface atom that the species has changed, in eV", "methods_and_checks": ["Plane-wave PAW DFT in VASP 6.6.1, as the difference of total energies with and without a core hole, corrected on a surface for the hole's periodic images. Each functional takes the same structure, which r²SCAN+rVV10 in our DFT code relaxed, mostly from a learned potential's proposal. Each element's binding energies are tied to one measured line, so the functionals' agreement on their size shows little, and it's their changes between members that test them. The runs have a frozen core, and on our test molecules r²SCAN's 2p shifts of Al, Si, P and S were on average 6 to 7% larger than all-electron PySCF's, by up to 0.6 eV, and some metals' were off by as large a share or more. A small shift whose initial- and final-state parts nearly cancel can be off by a larger one. A member with unlike atoms of an element gives the sort that its note names. Unless the quantity names an element, that atom can be of another element from one member to the next, as the one that binds comes first. Outside metals each face has its own zero, its vacuum level, so a change of binding energy between faces includes that of their potentials, and spectra wouldn't show it as it stands. Members can differ in their site and coverage, and their own records have the known errors."], "members": [{"member": "AlMe3", "note": "1s of surface O bonded to Si, and to Al of the species; its sort is unchecked against measurements", "r²SCAN": -1.59, "HSE06": -1.65, "PBEsol": -1.56}, {"member": "GaMe3", "note": "2p3/2 of surface Si bonded to 3 O, and to C of the species; its sort is unchecked against measurements", "r²SCAN": -0.53, "HSE06": -0.52, "PBEsol": -0.47}, {"member": "InMe3", "note": "2p3/2 of surface Si bonded to 3 O, and to C of the species; its sort is unchecked against measurements", "r²SCAN": -0.36, "HSE06": -0.35, "PBEsol": -0.32}], "agreement": {"margin": 0.1, "all methods": {"on_each_member's_sign": {"agree": 3, "disagree": 0}, "on_each_pair's_order": {"agree": 3, "disagree": 0}}, "HSE06 against r²SCAN": {"on_each_member's_sign": {"agree": 3, "disagree": 0}, "on_each_pair's_order": {"agree": 3, "disagree": 0}, "mean_difference": -0.0133, "mean_absolute_difference_as_percent_of_the_mean_size": 3.2, "mean_absolute_difference_in_changes_between_members_as_percent_of_their_mean_size": 5.7}, "PBEsol against r²SCAN": {"on_each_member's_sign": {"agree": 3, "disagree": 0}, "on_each_pair's_order": {"agree": 3, "disagree": 0}, "mean_difference": 0.0433, "mean_absolute_difference_as_percent_of_the_mean_size": 5.2, "mean_absolute_difference_in_changes_between_members_as_percent_of_their_mean_size": 2.4}}}]}